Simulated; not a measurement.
{"formula": "ScHf2Zn", "space_group": "I4/mmm", "property": "magnetic moments under pressure", "method": {"name": "r²SCAN, from cells of slightly less and more volume with the shape and atoms relaxed, at 0 K", "program": "dft", "known_error": "In our tests of r²SCAN on three strongly magnetic metals, the net moment's fall with pressure was within 12% of the measured one in two of them, but three times too small in YFe₂, and in 29 crystals whose d ln m/d ln V was 1 or more, another meta-GGA found no magnetic order in half, and typically differed by a factor of two in the rest."}, "notes": ["The values leave out spin–orbit coupling."], "caution": "The crystal's structure or ground state is in some doubt; see the notes after the results.", "values": {"log_moment_slope_with_log_volume": null, "hydrostatic_bulk_modulus_GPa": 93.9}, "structure": {"cell": {"a": 4.531, "c": 15.937}, "sites": [["Sc", "4e", 0, 0, 0.139], ["Hf", "4c", 0, 0.5, 0], ["Hf", "4e", 0, 0, 0.3651], ["Zn", "4d", 0, 0.5, 0.25]], "relaxed_in": "r²SCAN", "starting_structure": "a calculated one from the Alexandria database"}, "ground_state": {"method": "r²SCAN", "program": "dft", "energy_above_hull_meV_per_atom": 68, "magnetic_order": "ferromagnetic", "kind_of_order_is_decided_in_this_method": false}, "notes_on_the_results": {"notes": ["With 2% less and more volume (steps of 0.02 in ln V), and the shape and atoms relaxed, in the same magnetic order, the pressure changes by +1.94 and −1.82 GPa, which is a bulk modulus of 93.9 GPa. Each 1% of volume changes a by 0.33% and c by 0.35%.", "The moments are too weak for a slope, at 0.037 μB per atom. From the squeezed cell to the stretched one, the integral of the spin density's size is 0.000, 0.037 and 0.061 μB per atom.", "The remaining notes are on the crystal's structure and ground state.", "The magnetic order is undecided, since the lowest states are too close to rank with confidence. DFT often gives a metal weak moments that the real one lacks, so this one's may not be real."]}, "run_times": {"this_property": ["r²SCAN relaxation in a fixed cell, 6 runs (8 atoms, 512 k-points, spin-polarised): from 20 s to 47 s (both of those: 3 steps) on 16 vCPUs, summing to 3.5 min."]}}